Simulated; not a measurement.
{"formula": "BiAlO3", "space_group": "R-3", "property": "phonon spectrum", "method": {"name": "harmonic phonons by finite displacements in r²SCAN+rVV10", "program": "The DFT code for the forces and phonopy 4.13 for the interpolation, with our own scripts for the force constants and sums", "known_error": "In our tests of r²SCAN on insulators without moments, the highest optical frequency at Γ, without any longitudinal shift, was typically 1.3% from the measured one (91 crystals) and the entropy at 298 K 1.2% (62), with nine in ten within about 6 and 4%, but one soft polar mode was 30% too low."}, "notes": ["The force constants are from frozen waves at 4 distinct wavevectors, on a superlattice that is at least 9 Å across.", "The LO–TO splitting is from Born charges and ε∞ found by perturbation theory with r²SCAN.", "The optical frequencies at Γ are without the shift of the longitudinal modes.", "The sums over the modes are given whether or not the crystal survives to each temperature, and leave out anharmonicity and thermal expansion.", "An instability between the calculated wavevectors could be missed, as could a weak one to a uniform strain.", "The Debye temperature is that of a Debye spectrum with the same mean frequency, and can lie far from the usual one, which rests on the sound waves.", "The dispersion's lines are in the reciprocal axes of the conventional cell, and run from Γ up to the wave that doubles the primitive cell. A point with * is interpolated, which is least sure for the lowest branches, and can make a real mode imaginary. At ζ = 0 the longitudinal modes have their shift for that direction. On a superlattice under 10 Å across, a low mode with * can be off by half or more, as one was in our test of HfVGe.", "Wavevectors q are in the reciprocal axes of the conventional cell.", "The vibrations are calculated without spin–orbit coupling, which can shift them with such heavy atoms.", "The remaining notes are on the crystal's structure and ground state.", "Without spin–orbit coupling, a wide gap in r²SCAN+rVV10 of an oxide of Bi is typically within about 10% of the measured edge of absorption."], "caution": "Some of these results are doubtful; see the notes after them.", "values": {"has_imaginary_modes": false, "highest_frequency_cm-1": 780, "optical_frequencies_at_gamma_cm-1": [111, 111, 145, 192, 210, 210, 241, 241, 311, 370, 370, 405, 455, 455, 489, 489, 496, 542, 542, 558, 558, 562, 602, 649, 694, 694, 744], "highest_longitudinal_frequency_at_gamma_cm-1": 780, "frequencies_at_zone_boundary_cm-1": {"q = (0, 0, 3/2)": [30, 30, 32, 106, 106, 144, 209, 209, 214, 241, 241, 310, 371, 371, 407, 455, 455, 490, 490, 497, 543, 543, 558, 558, 562, 602, 694, 694, 747, 777], "q = (1/2, 0, 1/2)": [58, 73, 111, 113, 120, 123, 144, 185, 251, 267, 292, 326, 352, 373, 405, 445, 447, 448, 461, 510, 531, 540, 569, 582, 586, 586, 708, 720, 732, 741], "q = (0, 1/2, 1)": [63, 80, 109, 109, 114, 127, 144, 190, 256, 267, 291, 326, 351, 373, 405, 445, 447, 448, 462, 513, 531, 549, 568, 584, 586, 586, 680, 719, 737, 743]}, "dispersion_cm-1": {"(ζ, 0, 0)": {"ζ = 0": [0, 0, 0, 111, 111, 145, 192, 210, 219, 241, 241, 311, 370, 374, 405, 455, 455, 489, 489, 496, 542, 556, 558, 562, 602, 649, 695, 695, 739, 744], "ζ = 3/4*": [23, 60, 87, 110, 120, 132, 181, 191, 229, 257, 269, 311, 362, 373, 404, 452, 453, 463, 496, 502, 537, 544, 558, 587, 596, 613, 658, 703, 744, 753], "ζ = 3/2": [63, 80, 109, 109, 114, 127, 144, 190, 256, 267, 291, 326, 351, 373, 405, 445, 447, 448, 462, 513, 531, 549, 568, 584, 586, 586, 680, 719, 737, 743]}, "(ζ, ζ, 0)": {"ζ = 0": [0, 0, 0, 111, 111, 145, 192, 210, 219, 241, 241, 311, 370, 374, 405, 455, 455, 489, 489, 496, 542, 556, 558, 562, 602, 649, 695, 695, 739, 744], "ζ = 1/3*": [71, 77, 102, 108, 111, 131, 173, 176, 220, 244, 330, 331, 380, 381, 400, 426, 427, 435, 495, 501, 516, 527, 572, 578, 600, 603, 679, 729, 730, 742], "ζ = 1/2": [63, 80, 109, 109, 114, 127, 144, 190, 256, 267, 291, 326, 351, 373, 405, 445, 447, 448, 462, 513, 531, 549, 568, 584, 586, 586, 680, 719, 737, 743]}, "(0, 0, ζ)": {"ζ = 0": [0, 0, 0, 111, 111, 145, 210, 210, 217, 241, 241, 311, 370, 370, 405, 455, 455, 489, 489, 502, 542, 542, 558, 558, 562, 602, 695, 695, 744, 780], "ζ = 3/4*": [21, 21, 22, 109, 109, 144, 209, 209, 215, 241, 241, 310, 371, 371, 406, 455, 455, 489, 489, 499, 543, 543, 558, 558, 562, 602, 694, 694, 745, 779], "ζ = 3/2": [30, 30, 32, 106, 106, 144, 209, 209, 214, 241, 241, 310, 371, 371, 407, 455, 455, 490, 490, 497, 543, 543, 558, 558, 562, 602, 694, 694, 747, 777]}}, "density_of_states": {"bin_width_cm-1": 40, "percent_of_modes": [2, 5, 9, 5, 5, 3, 5, 4, 4, 5, 5, 9, 7, 7, 10, 3, 1, 5, 7, 0]}, "mean_frequency_cm-1": 393, "mean_frequency_by_element_cm-1": {"Bi": 122, "Al": 424, "O": 473}, "debye_temperature_of_the_mean_frequency_K": 753, "widest_gap_cm-1": 0, "zero_point_energy_meV_per_atom": 73.0, "vibrational_free_energy_meV_per_atom": {"50 K": 73, "100 K": 71, "200 K": 62, "298 K": 46, "600 K": -37, "1000 K": -202}, "vibrational_entropy_J_per_K_mol_atoms": {"50 K": 1.9, "100 K": 5.3, "200 K": 12.3, "298 K": 18.7, "600 K": 33.2, "1000 K": 45.2}, "isochoric_heat_capacity_J_per_K_mol_atoms": {"50 K": 3.2, "100 K": 7.0, "200 K": 13.8, "298 K": 18.1, "600 K": 22.8, "1000 K": 24.1}, "isochoric_specific_heat_at_298_K_J_per_g_K": 0.318, "mean_on_site_force_constant_N_per_m": {"Bi": 314, "Al": 318, "O": 242}, "rms_displacement_along_one_axis_at_298_K_Å": {"Bi": 0.101, "Al": 0.1, "O": 0.109}, "rms_displacement_along_one_axis_at_0_K_Å": {"Bi": 0.031, "Al": 0.044, "O": 0.055}, "rms_displacement_by_axis_at_298_K_Å": {"Bi": {"c": 0.13, "perpendicular to c": 0.082}, "Al": {"c": 0.146, "perpendicular to c": 0.064}, "O": {"c": 0.153, "perpendicular to c": 0.077}}}, "structure": {"cell": {"a": 4.976, "c": 19.699}, "sites": [["Bi", "6c", 0, 0, 0.1037], ["Al", "6c", 0, 0, 0.3335], ["O", "18f", 0.0002, 0.3655, 0.9472]], "relaxed_in": "r²SCAN+rVV10", "starting_structure": "a calculated one from the Open Quantum Materials Database"}, "ground_state": {"method": "r²SCAN+rVV10", "program": "dft", "energy_above_hull_meV_per_atom": 64, "magnetic_order": "none"}, "notes_on_the_results": {"notes": ["The zone's boundary is listed only where a wave doubles the cell. The softest mode there has 73% of its kinetic energy on Bi and 17% on O, and moves the atoms mostly perpendicular to c.", "The spectrum has no gap wider than 6 cm⁻¹.", "The displacements are rough, since they rest on long waves that slide layers, chains or molecules past one another.", "The remaining notes are on the crystal's structure and ground state.", "Another structure of this formula, a measured one (COD 4002369) in space group R3c, lies 34 meV per atom below the crystal."]}, "run_times": {"this_property": ["r²SCAN+rVV10 single point, 11 runs (10 atoms, 128 k-points): 7 to 20 s each on 4 vCPUs, summing to 2.9 min.", "r²SCAN+rVV10 single point, 37 runs (20 atoms, 64 k-points): 7 to 21 s each on 16 vCPUs, summing to 7.0 min.", "r²SCAN DFPT permittivity and Born charges with their ground state (10 atoms, 81 k-points, further k-points of its own for the field's response): 9 s on 16 vCPUs (AMD EPYC).", "phonopy, phonon spectrum and thermal properties from given force constants (10 atoms): 5 s on 4 vCPUs (AMD EPYC).", "phonopy, phonon density of states from given force constants (10 atoms): 3 s on 4 vCPUs (AMD EPYC).", "phonopy, phonon dispersion from given force constants (10 atoms): 2 s on 4 vCPUs (AMD EPYC).", "Together these used 2.1 vCPU-hours."]}}